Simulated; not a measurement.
{"formula": "Tl2TeBr6", "space_group": "P4/mnc", "property": "an insulator's quasiparticle gap, as photoemission measures it", "method": {"name": "G₀W₀, starting from the crystal as relaxed in r²SCAN+rVV10", "program": "dft", "settings": {"start": "r²SCAN"}, "as_run": ["G₀W₀ from r²SCAN, by the DFT code, on the structure that r²SCAN+rVV10 relaxed in the DFT code, with the screening's full dependence on frequency and without spin–orbit coupling or phonons."], "by_quantity": ["band gap, least direct gap: G₀W₀ from r²SCAN"], "in_general": "One step of many-body perturbation theory corrects a starting functional's band edges for screened exchange and correlation. Excitons, phonons and spin–orbit coupling, which usually lower absorption edges, are left out. Started from r²SCAN it averaged 0.1 eV above 24 simple solids' measured gaps, and started from HSE06 0.3, scattering by 0.2. From r²SCAN, shallow filled d levels left gaps too narrow, by 1.4 eV in CuCl and 0.5 in ZnO, probably partly because our basis is incomplete. The DFT code calculates the quasiparticle levels. Our own scripts extrapolate them in plane waves and k-points, interpolate the corrections onto the crystal's denser bands, and for heavy atoms may estimate spin–orbit coupling from its effect in r²SCAN."}, "notes": ["G₀W₀ from r²SCAN, by the DFT code, on the structure that r²SCAN+rVV10 relaxed in the DFT code, with the screening's full dependence on frequency and without spin–orbit coupling or phonons."], "structure": {"cell": {"a": 7.28, "c": 10.987}, "sites": [["Tl", "4d", 0, 0.5, 0.25], ["Te", "2a", 0, 0, 0], ["Br", "4e", 0, 0, 0.2476], ["Br", "8h", 0.2052, 0.3097, 0]], "relaxed_in": "r²SCAN+rVV10", "starting_structure": "a measured one from the Crystallography Open Database"}, "values": {"band_gap_by_G₀W₀_from_r²SCAN_in_eV": 3.24, "least_direct_gap_by_G₀W₀_from_r²SCAN_in_eV": 3.46, "excess_of_the_least_direct_gap_over_the_band_gap_by_G₀W₀_from_r²SCAN_in_eV": 0.22}, "notes_on_the_results": {"notes": ["Band gap by G₀W₀: 3.24 eV, indirect, from M to R. The least direct gap is 3.46 eV, at R.", "In r²SCAN without rVV10, G₀W₀'s two edge states lie 2.23 eV apart. With bare exact exchange in place of r²SCAN's exchange and correlation they would lie 7.6 eV apart, so screening takes back 4.3 eV. The quasiparticles' weights Z are 0.77 at the top and 0.78 at the bottom.", "Convergence: 8 k-points, with the screening and the empty bands cut off at 100 eV, give an unconverged 3.14 eV. Extrapolating the mesh, from 4 and 8 points, changes that by +0.01 eV. Extrapolating the basis, by runs with harder PAW files and cutoffs of up to 260 eV on a coarser mesh, and by a remainder that is fitted to higher cutoffs in small cells, changes it by +0.08 eV. The numerical error is about ±0.06 eV, mostly from the basis.", "Spin–orbit coupling narrows r²SCAN's gap by 0.17 eV, and with its effect on each edge G₀W₀ would give about 3.07 eV."], "on_the_method": {"caveats": ["The numerical error is about ±0.06 eV, mostly from the basis."], "uncertainty_of_the_calculation": {"band gap": "0.06 eV"}}}, "run_times": {"this_calculation": ["G₀W₀@r²SCAN quasiparticle energies with their ground state, 3 runs (18 atoms): from 94 s (2 k-points, 1,406 bands, 100 eV screening cutoff) to 3.4 min (2 k-points, 1,583 bands, 105 eV screening cutoff) on 4 vCPUs (Intel Xeon), summing to 7.4 min.", "G₀W₀@r²SCAN quasiparticle energies with their ground state, 2 runs (18 atoms): 62 s (8 k-points, 1,406 bands, 100 eV screening cutoff) and 68 s (2 k-points, 2,962 bands, 165 eV screening cutoff) on 16 vCPUs (Intel Xeon).", "G₀W₀@r²SCAN quasiparticle energies with their ground state (18 atoms, 2 k-points, 5,703 bands, 260 eV screening cutoff): 2.9 min on 60 vCPUs (AMD EPYC).", "r²SCAN+rVV10 single point with band energies (18 atoms, 36 k-points, bands at 1 k-point): 25 s on 4 vCPUs (Intel Xeon).", "r²SCAN single point, 2 runs (18 atoms): 21 s (64 k-points) and 40 s (36 k-points) on 4 vCPUs (Intel Xeon).", "r²SCAN single point with band energies, 2 runs (18 atoms, 36 k-points): 9 s (bands at 20 k-points) and 16 s (bands at 29 k-points) on 16 vCPUs.", "r²SCAN single point with band energies, 3 runs (18 atoms, 36 k-points, bands at 10 k-points): 17 to 19 s each on 4 vCPUs (Intel Xeon), summing to 54 s.", "r²SCAN+SOC single point with band energies (18 atoms, 36 k-points, with a search for the band edges over many further k-points): 23 s on 16 vCPUs (Intel Xeon).", "Together these used 4.4 vCPU-hours."]}}